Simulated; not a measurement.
{"formula": "RhAs2", "space_group": "P2_1/c", "property": "point defect", "of": {"defect": "Sn on As's site", "site": ["As", "4e", 0.3434, 0.6274, 0.1311]}, "method": {"name": "DD-RSH-CAM supercell at one k-point, with the atoms held where r²SCAN left them after a search in PBEsol, and corrected for its size", "program": "VASP 6.6.1, with our DFT code for the band gap and the permittivities, and pydefect 0.10.1 for the correction", "known_error": "Four deep acceptors' levels were 0.4 to 1.2 eV deeper than measured."}, "notes": ["Those differ slightly, which adds to the error of any difference between the runs, and can by itself fail a check.", "This method can miss carriers that trap themselves on low-spin Co in its oxides, so it may miss one on Rh here, and a shallow level may in truth be deep.", "Only the nearest neighbours are listed, so longer bonds may be left out.", "A shallow level's depth isn't the hybrid's own, since the model takes its mass and permittivity from the study in r²SCAN."], "caution": "Some of these results are doubtful; see the notes after them.", "structure": {"cell": {"a": 6.092, "b": 6.106, "c": 6.178, "beta": 114.17}, "sites": [["Rh", "4e", 0.2278, 0.0009, 0.2114], ["As", "4e", 0.1614, 0.1291, 0.8182], ["As", "4e", 0.3434, 0.6274, 0.1311]], "relaxed_in": "r²SCAN", "starting_structure": "a calculated one from the Materials Project"}, "values": {"host_band_gap_eV": 0.5, "stable_charges": [0, -1], "transition_levels": [{"charges": "0/-1", "above_valence_band_eV": 0.0, "below_conduction_band_eV": 0.5, "kind": "shallow acceptor"}]}, "ground_state": {"method": "r²SCAN", "program": "our DFT code", "energy_above_hull_meV_per_atom": 0, "magnetic_order": "none"}, "notes_on_the_results": {"notes": ["Charges from +1 to −1 were calculated, in a supercell of 72 atoms whose images lie 11.3 Å apart. There, at one mean-value k-point, away from Γ, VASP relaxed seven defect structures with PBEsol, and then, with r²SCAN, the best at each charge that the defect held. A relaxation stops, often at its first step in the second functional, once it is predicted to gain under 4 meV more in the first or 8 meV in the second, and that gain is counted. One that runs out of steps may have up to 50 meV left. The size correction (after Kumagai and Oba) uses a static permittivity of 28 to 30 by axis, from our DFT code's perturbation theory with r²SCAN. That functional gives this crystal a direct gap of only 0.54 eV, so the permittivity is a rough one, from a coarse k-mesh that avoids the points of high symmetry. Of two sites it is on the one that is lowest at a charge of −1, by 0.18 eV in PBEsol. Its other charges were started only there, and on another site its levels may differ.", "VASP then ran DD-RSH-CAM on two of the defect's structures and on the perfect cell, with the atoms held. Those are the states that were stable in r²SCAN or might become so, and the hybrid hasn't tested any other charge. The valence-band top is the perfect cell's highest level, moved by r²SCAN's step from its k-point to the true top, and the gap of 0.5 eV is DD-RSH-CAM's by our DFT code. DD-RSH-CAM's share of exact exchange falls from 100% at short range to 4% at long range, which is the inverse of the crystal's electronic permittivity, and is half way between at 0.3 Å. Where a band edge is made of d levels whose shell isn't full, DD-RSH-CAM's gap can be far too wide: by 1 to 3 eV in the monoxides from MnO to NiO (Liu et al., 2020, J. Phys.: Condens. Matter 32, 015502). In our tests it is 0.7 eV too wide in TiO₂, whose shell is empty, and in LiCoO₂, whose cobalt has no moment, it is 6.5 eV where HSE06 gives 4.2.", "As the Fermi level rises through the gap, the defect's charge goes from 0 to −1. (0/−1) is shallow: no deeper state of its hole was found, and a hydrogen-like model with a calculated band mass of 0.48 free-electron masses binds it by under 0.01 eV. No positive state was found to be stable in the gap.", "Counting from the valence-band top, the study from r²SCAN's energies, in HSE06's gap of 0.7 eV, has (0/−1) shallow, under 0.01 eV from the valence-band top by a hydrogen-like model.", "At a charge of −1, it has 3 Rh at 2.57 to 2.63 Å and 1 As at 2.59 Å, where As had 1 As at 2.46 Å and 3 Rh at 2.51 Å.", "In DD-RSH-CAM some of the charge is in a band at a charge of 0, so that state is left out.", "These further numbers aren't settled. A state at a charge of 0 isn't counted, since some of the charge is in a band. If it is counted, then by DD-RSH-CAM's own states, at 0 and −1, (0/−1) lies 0.05 eV above the valence-band top. The energy of so spread a hole depends on the cell. At its one k-point, the perfect crystal's highest filled level lies 0.18 eV below the valence-band top, and the hole gains up to 0.07 eV by exchange with itself.", "The remaining notes are on the crystal's structure and ground state.", "An estimate puts this formula's other structure higher. It rests on a stored DFT result in ABINIT's r²SCAN, shifted by a fit to the scale of our DFT code's r²SCAN. Only the shift depends on a structure that a learned potential relaxed.", "In r²SCAN, a gap as narrow as this crystal's is often half the real one, or less."]}, "run_times": {"this_property": ["Our DFT code, r²SCAN DFPT permittivity and Born charges with their ground state (12 atoms, 180 k-points, further k-points of its own for the field's response): 3.2 min on 16 vCPUs (AMD EPYC).", "Our DFT code, RPA@r²SCAN dielectric matrix at one q-point with its ground state (12 atoms, 4 k-points, 874 empty bands, 150 eV screening cutoff): 22 s on 16 vCPUs (AMD EPYC).", "Our DFT code, DD-RSH-CAM single point (12 atoms, 72 k-points): 3.0 min on 16 vCPUs (AMD EPYC).", "Our DFT code, DD-RSH-CAM's screened stand-in single point with band energies (12 atoms, 72 k-points, bands at 7 k-points): 4.4 min on 16 vCPUs (AMD EPYC).", "Our DFT code, r²SCAN single point (12 atoms, 48 k-points): 6 s on 4 vCPUs (AMD EPYC).", "Our DFT code, HSE06 single point with band energies (12 atoms, 72 k-points, bands at 7 k-points): 2.9 min on 16 vCPUs (AMD EPYC).", "Our DFT code, r²SCAN single point with band energies (12 atoms, 96 k-points, bands at 4 k-points): 9 s on 4 vCPUs (AMD EPYC).", "Our DFT code, r²SCAN DFPT permittivity and Born charges with their ground state (12 atoms, 40 k-points): 3.3 min on 16 vCPUs (AMD EPYC).", "Our DFT code, r²SCAN DFPT Γ-point phonons with their ground state (12 atoms, 40 k-points): 11 min on 16 vCPUs (AMD EPYC).", "pydefect, finite-size charge corrections, 7 runs: 3 s each on 4 vCPUs (AMD EPYC), summing to 21 s.", "Its runs, timed or not, include those on the perfect crystal, and the semilocal search for the defect's structures."]}}